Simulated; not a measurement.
{"formula": "Y2CuO4", "space_group": "I4/mmm", "property": "band gap and magnetic moments under pressure", "method": {"name": "r²SCAN, from cells of slightly less and more volume with the shape and atoms relaxed, at 0 K", "program": "dft", "known_error": "In our tests of r²SCAN on nine mostly stiff crystals without moments, the gap's dE/d ln V was on average 1.0 eV from the measured one and its dE/dP 7 meV per GPa, though a soft crystal's error per GPa can be many times that, and those tests say nothing of a magnet's slopes."}, "notes": ["The remaining notes are on the crystal's structure and ground state.", "r²SCAN can choose the wrong magnetic order, or give one to a crystal that really has none."], "caution": "Some of these results are doubtful; see the notes after them.", "structure": {"cell": {"a": 3.845, "c": 11.627}, "sites": [["Y", "4e", 0, 0, 0.3488], ["Cu", "2a", 0, 0, 0], ["O", "4c", 0, 0.5, 0], ["O", "4d", 0, 0.5, 0.25]], "relaxed_in": "r²SCAN", "starting_structure": "a calculated one from the Open Quantum Materials Database"}, "values": {"gap_slope_with_pressure_meV_per_GPa": 1.5, "gap_slope_with_log_volume_eV": -0.24, "least_direct_gap_slope_with_log_volume_eV": -0.59, "log_moment_slope_with_log_volume": 0.18, "hydrostatic_bulk_modulus_GPa": 157}, "ground_state": {"method": "r²SCAN", "program": "dft", "energy_above_hull_meV_per_atom": 31, "band_gap_eV": 0.34, "magnetic_order": "antiferromagnetic"}, "notes_on_the_results": {"notes": ["With 1% less and more volume (steps of 0.01 in ln V), and the shape and atoms relaxed, in the same magnetic order, the pressure changes by +1.60 and −1.53 GPa, which is a bulk modulus of 157 GPa. Each 1% of volume changes a by 0.26% and c by 0.48%.", "The r²SCAN gap changes by +2 meV when squeezed and by −3 meV when stretched, so dE/d ln V is −0.24 eV and dE/dP is 1.5 meV per GPa.", "The least direct gap changes by +6 meV when squeezed and by −6 meV when stretched, so its dE/d ln V is −0.59 eV and its dE/dP is 3.8 meV per GPa.", "The integral of the spin density's size, which is 0.10 μB per atom, changes by −0.19% when squeezed and by +0.18% when stretched, so d ln m/d ln V is 0.18.", "A slope of under 1 eV in the volume is within the method's error, so even its sign is unsure.", "The remaining notes are on the crystal's structure and ground state.", "Another structure of this formula, one from the Materials Project in space group Cmce, lies 11 meV per atom below the crystal.", "Without a U, the gap in r²SCAN of a compound with moments on an open d shell can be several times too narrow."]}, "run_times": {"this_property": ["r²SCAN relaxation in a fixed cell, 6 runs (14 atoms, 256 k-points, spin-polarised): from 13 s (1 step) to 58 s (3 steps) on 16 vCPUs (AMD EPYC), summing to 2.3 min.", "r²SCAN single point with band energies, 3 runs (14 atoms, 256 k-points, bands at 49 k-points, spin-polarised): 12 to 30 s each on 16 vCPUs (AMD EPYC), summing to 56 s.", "Together these used 52 vCPU-minutes."]}}